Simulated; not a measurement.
{"formula": "Sr2Fe2O5", "space_group": "Pbcm", "property": "Bader charges", "method": {"name": "r²SCAN+U (U = 2.5 eV on Fe), with Bader's analysis of the density", "program": "our DFT code", "known_error": "In our tests on over 100 crystals, our DFT code's and VASP's mean charges of an element differed by 0.01 e in the median, and by about 0.3 e at most, in perchlorates, where our DFT code's match a calculation with all the electrons."}, "notes": ["Sites are numbered by element in the order of the structure's list, and are given only where an element's atoms differ by 0.05 e or more.", "A Bader charge is not an oxidation state: in a salt it's usually smaller, and in an alloy it also counts how the atoms share the space.", "Our own script averages the atoms' charges, and gives any maximum of the density on a bond between two like atoms of a non-metal or metalloid to those atoms.", "The remaining notes are on the crystal's structure and ground state.", "In our tests on oxides, the gap in r²SCAN with a U missed measured ones by 0.5 eV on average, and was about as often too wide as too narrow.", "r²SCAN+U can choose the wrong magnetic order, or give one to a crystal that really has none."], "values": {"mean_charges_e": {"Sr": 1.6, "Fe": 1.8, "O": -1.36}, "charges_of_unlike_sites_e": {"Fe1": 1.87, "Fe2": 1.87, "Fe3": 1.73, "Fe4": 1.73}, "mean_basin_volumes_Å3": {"Sr": 16.1, "Fe": 9.1, "O": 14.4}}, "structure": {"cell": {"a": 5.545, "b": 11.409, "c": 15.475}, "sites": [["Sr", "8e", 0.005, 0.2415, 0.1086], ["Sr", "8e", 0.4937, 0.0084, 0.1087], ["Fe", "4a", 0, 0, 0], ["Fe", "4c", 0.4997, 0.25, 0], ["Fe", "4d", 0.0406, 0.4657, 0.25], ["Fe", "4d", 0.459, 0.7843, 0.25], ["O", "4d", 0.1246, 0.8199, 0.25], ["O", "4d", 0.375, 0.43, 0.25], ["O", "8e", 0.0156, 0.0254, 0.1397], ["O", "8e", 0.2507, 0.1243, 0.5103], ["O", "8e", 0.2493, 0.6256, 0.5065], ["O", "8e", 0.488, 0.2245, 0.1396]], "relaxed_in": "r²SCAN+U (U = 2.5 eV on Fe)", "starting_structure": "a calculated one from the Materials Project"}, "ground_state": {"method": "r²SCAN+U", "program": "our DFT code", "energy_above_hull_meV_per_atom": 0, "magnetic_order": "ferrimagnetic"}, "notes_on_the_results": {"notes": ["The remaining notes are on the crystal's structure and ground state.", "Its opposed Fe moments are equal, as in an antiferromagnet, and it counts as ferrimagnetic only because no symmetry relates their sites."]}, "run_times": {"this_property": ["Our DFT code, r²SCAN+U single point with Bader charges (72 atoms, 48 k-points, spin-polarised): 4.4 min on 16 vCPUs (AMD EPYC)."]}}